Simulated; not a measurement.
{"formula": "SnS2", "space_group": "P-3m1", "property": "orbital make-up of the electronic states", "method": {"name": "r²SCAN+rVV10, with Löwdin's projections of the states", "program": "our DFT code", "known_error": "In our tests on 61 crystals, our DFT code and VASP agreed within 0.05 eV on a centre and 1 point on a share nine times in ten, but another choice of orbitals often changes a share by 10 to 60% of itself, and typically moves a centre by 0.1 eV, or by 0.3 for an early metal's d and 0.7 for a metal's p."}, "notes": ["Our DFT code projects the states on free atoms' orbitals, made orthogonal by Löwdin's method, and our own script averages over energy, so counts and shares are approximate.", "A shell's centre is the mean energy of the middle 80% of its filled states, over all its element's atoms, and its marks are the means around their 10% and 90% points. Its count includes its share of the bonds, so a formally empty shell has one too.", "Energies are from the valence-band top, and states are counted down to −17 eV. A shell may have gaps between its marks, so its centre is a mean and needn't be a level. Weight in a distant band can pull a mark far out, and the centre too.", "The shares of the highest filled and the lowest empty state are means over any states that are degenerate with them. Those within 0.3 eV can differ, since a flatter band nearby can outweigh that state.", "The rest of the states lies in shells that aren't named, such as most elements' outer s, or in no orbital, as between the atoms.", "These states are calculated without spin–orbit coupling, which would split Sn 5p.", "The remaining notes are on the crystal's structure and ground state.", "The gap in r²SCAN+rVV10 is typically 20 to 30% too narrow, by our tests."], "structure": {"cell": {"a": 3.661, "c": 5.965}, "sites": [["Sn", "1a", 0, 0, 0], ["S", "2d", "1/3", "2/3", 0.2455]], "relaxed_in": "r²SCAN+rVV10", "starting_structure": "a calculated one from the Materials Project"}, "values": {"filled_shells": {"Sn 5s": {"electrons_per_atom": 1.2, "centre_eV": -7.51, "lower_mark_eV": -13.5, "upper_mark_eV": -5.1}, "Sn 5p": {"electrons_per_atom": 2.0, "centre_eV": null, "lower_mark_eV": null, "upper_mark_eV": -1.8}, "S 3p": {"electrons_per_atom": 4.5, "centre_eV": -1.91, "lower_mark_eV": -5.2, "upper_mark_eV": -0.3}}, "shares_within_0.3_eV_of_the_valence_band_top_percent": {"S 3p": 97, "the rest": 2}, "shares_within_0.3_eV_of_the_conduction_band_bottom_percent": {"S 3p": 51, "Sn 5s": 38, "Sn 5p": 1, "the rest": 9}, "shares_of_the_highest_filled_state_percent": {"S 3p": 97, "the rest": 3}, "shares_of_the_lowest_empty_state_percent": {"S 3p": 51, "Sn 5s": 39, "Sn 5p": 1, "the rest": 10}}, "ground_state": {"method": "r²SCAN+rVV10", "program": "our DFT code", "energy_above_hull_meV_per_atom": 0, "magnetic_order": "none"}, "notes_on_the_results": {"notes": ["Part of Sn 5p lies far down, among the s bands, which pull its lower mark down to −12.7 eV, and can pull its centre too, which comes out at −5.60 eV, so neither is given as a value."]}, "run_times": {"this_property": ["Our DFT code, r²SCAN+rVV10 single point with density of states (3 atoms, 320 k-points, 3,240-point k-mesh for the density of states): 5 s on 4 vCPUs (AMD EPYC)."]}}